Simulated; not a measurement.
{"formula": "TaMnIrZn", "space_group": "I-4m2", "property": "Mössbauer parameters", "of": {"nucleus": "193Ir"}, "method": {"name": "r²SCAN", "program": "dft", "known_error": "These runs use the DFT code's usual PAW data, as the ground state did."}, "notes": ["The hyperfine field rests on the calculated magnetic order, leaves out its orbital and dipolar parts, which can be as large, and isn't given as a value. It has hardly been tested at this nucleus, and may be several times off.", "Spin–orbit coupling is left out, which can move the gradients at and beside Ta and Ir. In our tests it moved some heavy elements' by next to nothing, and Bi's in Bi₂Se₃ by over half.", "The gradients are those of the magnetic state, whose order, uneven filling of the orbitals or slight distortion can give a site a gradient or an asymmetry that the structure's symmetry forbids.", "The remaining notes are on the crystal's structure and ground state.", "r²SCAN can give a metal moments that are too large, or that the real one lacks, and can choose the wrong order."], "values": {"sites": {"Ir": {"isomer_shift_mm_per_s": 1.0, "quadrupole_splitting_mm_per_s": -0.04, "Vzz_1e21_V_per_m2": -0.26, "asymmetry": 0, "Vzz_axis": "along c (towards a neighbouring Mn)", "contact_hyperfine_field_T": null}}}, "structure": {"cell": {"a": 4.46, "c": 5.967}, "sites": [["Ta", "2a", 0, 0, 0], ["Mn", "2c", 0, 0.5, 0.25], ["Ir", "2d", 0, 0.5, 0.75], ["Zn", "2b", 0, 0, 0.5]], "relaxed_in": "r²SCAN", "starting_structure": "a calculated one from the Open Quantum Materials Database"}, "ground_state": {"method": "r²SCAN", "program": "dft", "energy_above_hull_meV_per_atom": 61, "magnetic_order": "antiferromagnetic"}, "notes_on_the_results": {"notes": ["The parameters are for atoms at rest. Velocities are for the γ ray of 73 keV. The splitting has the sign of eQVzz, for the ground level's tabulated quadrupole moment Q of +751 mb (Stone, IAEA, INDC(NDS)-0833, 2021).", "At Ir the calculation gives a contact hyperfine field of zero.", "By Löwdin's projections in the DFT code, Ir's d orbitals hold 8.06 electrons, and dxy + dx²−y² − (dxz + dyz)/2 − dz² is +0.02, with z along the axis of Vzz. These counts move charge from anions to cations, so they compare only between sites with like neighbours, and to about 0.03 electron. A positive imbalance makes Vzz more positive, but uneven p orbitals, which aren't counted, often outweigh it.", "The isomer shift is against Ir metal, from the density at the nucleus by a straight line that is fitted to the measured shifts of 7 sites. So few sites make the known error itself unsure, and five of them are complex ions, which we calculated in salts of our own choice.", "The remaining notes are on the crystal's structure and ground state.", "The crystal's relaxation began in space group F-43m with 4 atoms in the primitive cell, and didn't keep that symmetry."]}, "run_times": {"this_property": ["r²SCAN single point with electric field gradients (16 atoms, 800 k-points, spin-polarised): 3.1 min on 16 vCPUs (Intel Xeon).", "r²SCAN single point with electric field gradients on a coarser k-mesh as a check (16 atoms, 432 k-points, spin-polarised): 8.0 min on 4 vCPUs (Intel Xeon).", "r²SCAN single point (16 atoms, 1,024 k-points, spin-polarised): 89 s on 16 vCPUs (Intel Xeon).", "Together these used 1.8 vCPU-hours."]}}